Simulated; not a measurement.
{"formula": "Pb2B2O5", "space_group": "P1", "property": "point defect", "of": {"defect": "Tl on Pb's site", "site": ["Pb", "1a", 0.566, 0.9541, 0.8559]}, "method": {"name": "r²SCAN supercell at one k-point, searched from several starting structures in PBEsol, corrected for its size, and set against HSE06's band edges", "program": "VASP 6.6.1, with our DFT code for the band edges and the permittivity, and pydefect 0.10.1 for the correction", "known_error": "Twenty-four acceptors' levels were 0.26 eV from measured ones on average, and mostly too deep; formation energies were 0.5 eV off for Schottky and Frenkel pairs, nearly all in halides, and a like calculation of neutral oxygen vacancies was 0.8 eV off."}, "notes": ["Charges from +1 to −1 were calculated, in a supercell of 108 atoms whose images lie 11.7 Å apart. There, at one mean-value k-point, away from Γ, VASP relaxed ten defect structures with PBEsol, and then, with r²SCAN, the best at each charge that the defect held. A relaxation stops, often at its first step in the second functional, once it is predicted to gain under 4 meV more in the first or 8 meV in the second, and that gain is counted. One that runs out of steps may have up to 50 meV left. The size correction (after Kumagai and Oba) uses a static permittivity of 10.8 to 16.0 by axis. Of three sites it is on the one that is lowest at a charge of −1, by 0.04 and 0.04 eV in PBEsol. Its other charges were started only there, and on another site its levels may differ. Of the six sites that Pb has, only three were calculated.", "Spin–orbit coupling is left out, and could move a level in the 6p shell of Tl by half an eV or more, though hardly one in its 6s shell.", "The remaining notes are on the crystal's structure and ground state.", "The gap in r²SCAN is typically 20 to 30% too narrow, by our tests.", "With spin–orbit coupling a gap in r²SCAN is usually too narrow, so it needn't be nearer the real one than the gap without."], "caution": "Some of these results are doubtful; see the notes after them.", "structure": {"cell": {"a": 6.999, "b": 7.243, "c": 7.843, "alpha": 76.39, "beta": 76.63, "gamma": 73.66}, "sites": [["Pb", "1a", 0, 0, 0], ["Pb", "1a", 0.0168, 0.0841, 0.4871], ["Pb", "1a", 0.1926, 0.5564, 0.328], ["Pb", "1a", 0.566, 0.9541, 0.8559], ["Pb", "1a", 0.6642, 0.4707, 0.6621], ["Pb", "1a", 0.7514, 0.4872, 0.1711], ["B", "1a", 0.0431, 0.6396, 0.7983], ["B", "1a", 0.1895, 0.3099, 0.6991], ["B", "1a", 0.2023, 0.3453, 0.0069], ["B", "1a", 0.4906, 0.8596, 0.3942], ["B", "1a", 0.5234, 0.1634, 0.1583], ["B", "1a", 0.53, 0.1572, 0.4825], ["O", "1a", 0.0334, 0.2586, 0.0983], ["O", "1a", 0.0455, 0.1889, 0.7305], ["O", "1a", 0.0782, 0.5215, 0.6735], ["O", "1a", 0.117, 0.562, 0.9557], ["O", "1a", 0.305, 0.266, 0.8427], ["O", "1a", 0.3255, 0.2877, 0.5236], ["O", "1a", 0.3445, 0.3235, 0.1262], ["O", "1a", 0.4699, 0.9702, 0.2272], ["O", "1a", 0.4866, 0.6675, 0.4335], ["O", "1a", 0.5153, 0.9504, 0.5223], ["O", "1a", 0.614, 0.2102, 0.2933], ["O", "1a", 0.6627, 0.1712, 0.5965], ["O", "1a", 0.6709, 0.1463, 0.9938], ["O", "1a", 0.9023, 0.4318, 0.407], ["O", "1a", 0.9314, 0.8271, 0.7695]], "relaxed_in": "r²SCAN", "starting_structure": "a calculated one from the Materials Project"}, "values": {"host_band_gap_eV": 3.76, "stable_charges": [1, 0, -1], "transition_levels": [{"charges": "+1/0", "above_valence_band_eV": 0.78, "below_conduction_band_eV": 2.99}, {"charges": "0/-1", "above_valence_band_eV": 0.98, "below_conduction_band_eV": 2.79}], "formation_energy_with_fermi_level_at_valence_band_top_eV": {"+1": 0.36, "0": 1.14, "-1": 2.12}, "formation_energy_with_fermi_level_in_mid_gap_eV": 0.23, "growth_for_these_energies": {"favours_the_defect": "most", "chemical_potentials_from_elements_at_0_K_eV": {"Tl": -0.6, "Pb": -1.43}, "in_equilibrium_with": ["O₂ gas at 1000 K and 1 bar", "solid TlBO₂ from the Materials Project"]}, "unpaired_electrons": {"+1": 0, "0": 1, "-1": 0}, "capture_of_a_carrier": {"charge_before": 0, "captures": "electron", "zero_phonon_line_eV": 2.79, "relaxation_energy_eV": 0.9, "mean_phonon_energy_meV": 56, "huang_rhys_factor": null, "classical_barrier_to_nonradiative_capture_eV": 0.99, "emission_peak_if_radiative_eV": 1.89, "emission_width_at_300_K_eV": 0.59}}, "ground_state": {"method": "r²SCAN", "program": "our DFT code", "energy_above_hull_meV_per_atom": 0, "magnetic_order": "none"}, "notes_on_the_results": {"notes": ["Aligned by the mean electrostatic potential, HSE06's valence-band top lies 0.48 eV below r²SCAN's, and its conduction-band bottom 0.19 eV above r²SCAN's, whose gap is 3.09 eV with the supercell's settings. These values leave out spin–orbit coupling, which narrows the ground state's gap by 0.14 eV. Unless it is said below, a deep level stays put while those edges move, so its depth changes by that edge's shift.", "At a charge of −1, it has 6 O at 2.61 to 2.85 Å and 2 B at 3.12 to 3.16 Å, where Pb had 6 O at 2.30 to 2.86 Å and 2 B at 2.98 to 3.02 Å, and lies 0.3 Å off the site. At a charge of 0, with one unpaired electron and 35% of the atoms' spin on one Tl, it has 5 O at 2.31 to 2.72 Å, where Pb had 5 O at 2.30 to 2.73 Å. At a charge of +1, it has 5 O at 2.16 to 2.60 Å, where Pb had 5 O at 2.30 to 2.73 Å, and lies 0.4 Å off the site.", "At a charge of 0 the defect can capture an electron from the conduction-band bottom, which frees 2.79 eV. The atoms then move, by 6.1 amu^½ Å in mass-weighted distance, and give 0.90 eV to phonons, so the emission peaks at 1.89 eV. Of that relaxation, 0.29 eV is the correction for the cell's size, mostly for the ions' polarisation beyond it. The motion and its forces are only those within the cell. By the forces that set off that motion, the phonons' mean energy is 56 meV, and so the Huang–Rhys factor is 16. That makes the band 0.53 eV wide at half its height in the cold, and 0.59 eV at 300 K. The two states' parabolas cross 0.99 eV up, which is the classical barrier to capture without light. Any error in HSE06's gap passes into these energies. Stiff modes rule the phonons' mean energy, and far softer ones the atoms' motion, so that Huang–Rhys factor can't be trusted. The electron is taken from its band's edge, though by this method it first traps itself in this crystal, by perhaps 0.18 eV, which would lower the zero-phonon line by as much. In our tests in GaN, this method's emission peaks were 0.15 to 0.9 eV too low.", "O₂ is taken as no richer than at 1000 K and 1 bar, and all else is at 0 K. With the Fermi level less than 1.65 eV below the conduction-band bottom its energy is below zero, so it would form until it had pushed the Fermi level back.", "By this method, the last hole at a charge of +1 is bound hardly more deeply, if at all, than one that traps itself in the perfect crystal, which gains 0.64 eV with its self-interaction avoided. So it may belong or pass to the host, and that charge may not be stable. The charge 0 is stable by only 0.10 eV, which is within this method's error, so it may not be stable at all. Only the nearest neighbours are listed, so longer bonds may be left out. In such a compound of Pb, HSE06's gap may be too wide as well as too narrow, and the levels' depths err with it. The edges' error also passes into the formation energies of charged states, and of those with a shallow or localised carrier."]}, "run_times": {"this_property": ["Our DFT code, r²SCAN single point (27 atoms, 36 k-points): 12 s on 16 vCPUs (AMD EPYC).", "Our DFT code, HSE06 single point with band energies (27 atoms, 18 k-points, bands at 4 k-points): 3.3 min on 16 vCPUs (AMD EPYC).", "Our DFT code, r²SCAN single point with band energies (27 atoms, 60 k-points, bands at 4 k-points): 17 s on 16 vCPUs (AMD EPYC).", "Our DFT code, r²SCAN DFPT Γ-point phonons, permittivity and Born charges with their ground state (27 atoms, 36 k-points, further k-points of its own for the field's response): 1.8 min on 16 vCPUs (AMD EPYC).", "pydefect, finite-size charge corrections, 11 runs: 2 to 3 s each on 4 vCPUs, summing to 28 s.", "Its runs, timed or not, include those on the perfect crystal, and any on an element, but not those behind its hull of competing phases."]}}